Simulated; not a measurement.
{"material": "amorphous Fe₆₉Hf₁₇B₁₄", "nominal_atomic_percent": {"B": 14.0, "Fe": 69.0, "Hf": 17.0}, "how_its_cells_were_made": "The learned potential PET-OMat-S 1.0 cooled 4 melts of about 100 atoms (starting temperature 3700 to 4000 K) at 100 to 110 K/ps, with its pressure corrected to DFT's, to 45% of their starting temperature, and then to 300 K in a few ps. VASP, in r²SCAN at one k-point, with collinear spin from a ferromagnetic start, then relaxed each glass's atoms and volume at 0 K. So fast a quench leaves more disorder than a real glass has, and the composition may really crystallise or unmix.", "cell": "Number 1 of 3. One cell's values scatter about the glass's.", "atoms_in_the_cell": {"B": 14, "Fe": 69, "Hf": 17}, "structure": {"method": "A learned potential's quench, relaxed in r²SCAN by VASP.", "cubic_cell_side_angstrom": 10.74, "positions_angstrom": {"B": [[10.68, 10.54, 4.48], [0.89, 8.03, 8.4], [0.55, 9.66, 7.93], [5.9, 4.47, 4.46], [8.31, 1.86, 3.44], [7.4, 4.64, 9.63], [3.44, 9.2, 9.43], [10.45, 3.35, 6.27], [1.91, 2.46, 2.19], [8.69, 8.74, 6.32], [2.93, 7.75, 4.12], [2.06, 0.92, 10.03], [7.05, 7.85, 1.01], [4.96, 6.48, 6.67]], "Fe": [[6.61, 3.03, 3.04], [2.55, 2.69, 8.82], [10.05, 10.29, 6.5], [8.46, 10.51, 4.68], [1.93, 4.06, 6.57], [3.56, 6.1, 0.32], [7.07, 8.2, 9.62], [7.63, 10.6, 8.85], [9.43, 8.73, 8.52], [5.34, 1.41, 9.27], [7.2, 10.19, 6.57], [1.43, 0.92, 3.58], [3.17, 9.84, 3.05], [2.55, 7.3, 9.33], [3.75, 5.17, 8.07], [3.3, 0.46, 8.44], [9.01, 8.74, 0.28], [9.2, 0.02, 2.43], [8.76, 6.65, 6.69], [3.82, 1.51, 2.64], [5.11, 2.52, 4.82], [4.34, 4.61, 5.8], [4.94, 8.3, 10.58], [6.69, 5.97, 5.69], [9.32, 6.2, 4.35], [4.6, 7.54, 8.36], [8.05, 1.92, 1.38], [0.99, 2.55, 0.0], [9.76, 8.63, 4.46], [9.88, 1.72, 4.7], [0.81, 7.06, 4.23], [6.88, 8.0, 7.3], [7.47, 2.37, 9.8], [9.2, 7.54, 2.39], [2.55, 9.24, 7.47], [0.3, 3.41, 8.3], [10.48, 2.13, 2.05], [7.02, 4.08, 0.9], [5.31, 9.8, 8.57], [5.6, 2.03, 0.97], [6.07, 6.18, 0.14], [7.23, 1.61, 5.32], [6.38, 5.82, 8.17], [3.55, 0.53, 5.02], [10.73, 5.38, 6.11], [2.85, 2.89, 4.43], [3.27, 2.37, 0.44], [7.53, 9.04, 2.65], [1.39, 9.62, 9.86], [4.66, 6.42, 4.44], [5.28, 0.74, 6.69], [7.23, 8.19, 4.79], [2.74, 8.59, 0.78], [3.78, 2.52, 6.87], [10.64, 5.71, 2.22], [1.74, 0.51, 1.27], [0.18, 6.05, 8.29], [8.62, 6.42, 9.08], [3.97, 10.68, 0.33], [0.57, 0.86, 8.58], [2.5, 5.36, 4.29], [0.05, 7.98, 6.47], [1.71, 9.34, 5.04], [8.93, 4.02, 2.54], [8.42, 6.22, 0.62], [1.65, 4.41, 1.35], [2.35, 6.72, 2.31], [8.8, 4.4, 7.85], [1.87, 4.79, 9.69]], "Hf": [[7.05, 5.96, 2.92], [9.88, 0.53, 10.58], [6.77, 10.36, 0.49], [8.31, 3.94, 5.12], [0.5, 3.8, 3.99], [9.01, 1.73, 7.39], [2.47, 6.79, 6.52], [9.66, 4.01, 10.59], [0.6, 9.11, 2.29], [0.36, 7.02, 10.72], [4.93, 8.03, 2.41], [4.66, 8.85, 5.69], [6.04, 0.24, 3.5], [1.31, 1.38, 6.26], [4.91, 3.99, 9.94], [6.29, 3.27, 7.35], [4.33, 4.38, 2.45]]}}, "density": {"method": "The volume that VASP's r²SCAN gave after the learned potential's quench.", "known_error": "Against 31 measured amorphous metals it was 3% high on average, and its root-mean-square error in a change was 9%.", "g_per_cm3": 9.44}}